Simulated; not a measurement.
{"formula": "CuAlSe2", "space_group": "I-42d", "property": "refractive index and optical absorption", "method": {"name": "r²SCAN by independent particles, moved to HSE06's gap, without excitons, local fields, phonons or spin–orbit coupling", "program": "dft", "known_error": "In our tests on 54 crystals with direct gaps over 1.2 eV, it missed the refractive index measured below the gap by 3% on average, while Abbe numbers were about a quarter too high, and absorption near the edge was often only half the measured."}, "notes": ["The onsets share the error of HSE06's gap. In our tests on 80 compounds of Cu or Ag, HSE06 missed the measured gap by 0.35 eV on average, and was usually too narrow.", "The remaining notes are on the crystal's structure and ground state.", "r²SCAN puts Cu's and Ag's filled d levels too high, so such a compound's gap is typically 0.6 to 1.1 eV too narrow, and can close."], "values": {"refractive_index_at_long_wavelengths": 2.52, "electronic_permittivity": 6.37, "refractive_index_at_589_nm": 2.71, "birefringence_at_long_wavelengths": 0.014, "birefringence_at_589_nm": 0.001, "abbe_number": null, "onset_of_direct_absorption_at_1_per_μm_eV": 2.43, "onset_above_band_gap_eV": 0.14, "onset_of_direct_absorption_at_10_per_μm_eV": 3.6, "direct_absorption_at_589_nm_per_μm": 0, "efficiency_of_an_ideal_solar_cell_0.5_μm_thick_by_direct_absorption_percent": 13.6}, "measured": ["Measured: electronic permittivity 6.3 (chalcopyrite, from refractive index squared).", "Measured: electronic permittivity 6.3 (298 K, from refractive index squared).", "Measured: refractive index 2.6 (chalcopyrite)."], "structure": {"cell": {"a": 5.595, "c": 11.046}, "sites": [["Cu", "4a", 0, 0, 0], ["Al", "4b", 0, 0, 0.5], ["Se", "8d", 0.2526, 0.25, 0.125]], "relaxed_in": "r²SCAN", "starting_structure": "a measured one from the Crystallography Open Database"}, "ground_state": {"method": "r²SCAN", "program": "dft", "energy_above_hull_meV_per_atom": 0, "magnetic_order": "none"}, "notes_on_the_results": {"notes": ["Every transition is moved up by 0.78 eV, which makes the least direct gap 2.28 eV, as in HSE06. That is also its band gap.", "The transition across r²SCAN's least direct gap, at Γ, is allowed: its Kane energy 2|p|²/m is 2.0 eV, as a mean over polarisations (0.00 across c and 5.9 along c). Another strong transition lies only 0.15 eV higher, and isn't counted.", "Some polarisation reaches 1 per μm at 2.31 eV, and at 2.46 eV all of them do, a spread of 0.15 eV. By axis, it is first reached at 2.46 eV across c and 2.31 eV along c.", "Up to 9 eV, the mean ε₂, smoothed, has peaks of 8.7 at 5.1 eV and 12 at 7.5 eV.", "The mean index rises by 0.1865 from 656 to 486 nm, for an Abbe number of 9.2, which doesn't count, since the crystal absorbs at or near those wavelengths.", "Sunlight (AM1.5G) offers 9.2 mA/cm² above the band gap of 2.28 eV, of which a film 500 nm thick on a mirror, with no reflection at its front, absorbs 7.5. With only the radiative loss of a perfect absorber with that gap, a film's efficiency would be 13.6%."]}, "run_times": {"this_property": ["HSE06 single point with band energies (8 atoms, 75 k-points, bands at 1 k-point): 38 s on 16 vCPUs (AMD EPYC).", "r²SCAN single point with independent-particle optics, 2 runs (8 atoms, 5×5×5 k-mesh): 23 s (1 k-point for the optics, 14 empty bands) and 3.9 min (34 empty bands) on 4 vCPUs (Intel Xeon).", "Together these used 27 vCPU-minutes."]}}